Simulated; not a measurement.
{"formula": "K6OBr4", "space_group": "R-3c", "property": "relaxed structure and formation energy", "method": {"name": "r²SCAN+rVV10", "program": "dft"}, "notes": ["A learned potential took the relaxation's first steps, and DFT finished it. No distortion of lower symmetry was looked for, except any that an order of spins or orbitals brings, so the crystal may be unstable against one.", "The hull is built from a list of measured and predicted phases of these elements, in the same method. Most of those were relaxed by a learned potential and then loosely by DFT, which in a few left the potential's cell as it was.", "A label such as Br1 counts that element's sites, in the structure's order.", "The formation energy is relative to bcc K, O₂ molecules and solid Br₂.", "Our list of phases has no other structure of this formula, so none was compared.", "The gap in r²SCAN+rVV10 is typically 20 to 30% too narrow, by our tests."], "structure": {"cell": {"a": 12.333, "c": 15.698}, "sites": [["K", "36f", 0.0236, 0.1795, 0.4045], ["O", "6b", 0, 0, 0], ["Br", "6a", 0, 0, 0.25], ["Br", "18e", 0.3674, 0, 0.25]], "relaxed_in": "r²SCAN+rVV10", "before_relaxation": {"source": "a calculated one from the Alexandria database", "space_group": "R-3c", "cell": {"a": 12.794, "c": 15.972}, "sites": [["K", "36f", 0.0249, 0.177, 0.4047], ["O", "6b", 0, 0, 0], ["Br", "6a", 0, 0, 0.25], ["Br", "18e", 0.367, 0, 0.25]]}}, "values": {"formation_energy_eV_per_atom": -1.779, "energy_above_hull_meV_per_atom": 0, "cohesive_energy_eV_per_atom": 3.08, "band_gap_eV": 2.16, "gap_is_direct": true, "least_direct_gap_eV": 2.16, "density_g_per_cm3": 2.75, "volume_Å3_per_atom": 31.33, "magnetic_order": "none", "dimensions_of_bonding": 3, "is_polar": false, "nearest_neighbours_Å": {"K–O": 2.57, "K–Br": 3.2}, "neighbours": {"K": "1 O at 2.57 Å and 5 Br at 3.20 to 3.47 Å [KOBr₅ octahedron, angles 85 to 102°]", "O": "6 K at 2.57 Å", "Br1": "6 K at 3.20 Å", "Br2": "8 K at 3.34 to 3.47 Å"}, "shortest_distances_of_other_pairs_Å": {"K–K": 3.61}, "lowest_mixture_of_other_formulas": [{"formula": "K4OBr2", "space_group": "I4/mmm", "share_of_atoms": 0.636, "formation_energy_eV_per_atom": -1.656, "structure_is_from": "the Materials Project"}, {"formula": "KBr", "space_group": "Fm-3m", "share_of_atoms": 0.364, "formation_energy_eV_per_atom": -1.979, "structure_is_from": "the Materials Project"}], "energy_above_that_mixture_meV_per_atom": -5}, "notes_on_the_results": {"notes": ["The relaxed crystal is itself among the listed phases, one built by analogy with a form of Rb₆OBr₄.", "No moments survive from a start with parallel spins.", "The band gap is direct, at Γ."], "on_the_method": {"known_error": "On compounds with a large volume per atom in our tests, it missed measured formation enthalpies by 0.06 eV per atom and volumes by 1.7% on average. Its competing phases and elements may have used any of our builds. Put on one zero, their energies agreed within 0.13 meV per atom in nine of ten, but about one magnetic run in fifty ended in another state."}}, "run_times": {"relaxation_and_ground_state": ["The learned potential PET-MAD, first guess at the structure, which DFT may not use (22 atoms): 15 s on 4 vCPUs (AMD EPYC).", "r²SCAN+rVV10 single point, 2 runs (22 atoms): 9 s (3×3×3 k-mesh, spin-polarised) and 11 s (54 k-points) on 16 vCPUs (Intel Xeon).", "r²SCAN+rVV10 relaxation (22 atoms, 3×3×3 k-mesh, 4 steps): 9 s on 16 vCPUs (Intel Xeon).", "r²SCAN+rVV10 single point with band energies (22 atoms, 3×3×3 k-mesh, bands at 27 k-points): 15 s on 16 vCPUs (Intel Xeon).", "r²SCAN+rVV10 single point with band energies (22 atoms, 3×3×3 k-mesh, bands at 3 k-points): 22 s on 4 vCPUs (Intel Xeon).", "Together these used 14 vCPU-minutes."]}}